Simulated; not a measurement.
{"step": "Ru(hfac)* → Ru* + hfac*", "abbreviations": {"hfac": "hexafluoroacetylacetonate, C5HO2F6"}, "face": "Ru(0001)", "about": "Part of a network of reactions for the thermal atomic layer deposition of Ru on itself. The slab was cut from the crystal at rev-vdW-DF2's lattice (a = 2.711, c = 4.276 Å), and is 6.4 Å thick, with its lowest 50% of atoms held. In rev-vdW-DF2's tests of this slab with Cl, CO and an adatom, a finer k-mesh than the energies' moved an energy of adsorption by up to 0.01 eV (0.5%), a wider cell (where the site was the same) by 0.01 eV (0.6%), and more held layers by 0.07 eV (3.3%), where the percentages are of those energies' mean size.", "method": "Plane-wave PAW DFT in our DFT code. rev-vdW-DF2 made the structures and vibrations, from starts that learned potentials proposed, and r²SCAN+rVV10, optB88-vdW and RPBE are single points on those structures. optB88-vdW is close kin to rev-vdW-DF2, so their agreement shows little, and RPBE has no dispersion, so it binds large fragments too weakly. A star marks what is adsorbed. Each fragment is alone in its cell on a clean face, where a film that grows is crowded and rough. Energies are electronic, with no zero-point energy unless they say so. The slab is Ru100, with its lowest 50 atoms held, in a cell of 1.59 nm² by 25 Å, with a dipole correction. Its k-mesh is 2×2 shifted for structures and 3×3 shifted for energies, which are extrapolated from a Gaussian smearing of 0.2 eV. Each energy had a search for lower electronic states. rev-vdW-DF2's also tested for a magnet, and the other methods have spin only where it found one. Wavenumbers are with the slab held still, so by the reduced mass the stretch of a bond to one of its atoms is too low, by up to about half where that atom is much the lighter. Reactants and products are each at their lowest found, and apart, from runs that aren't among those timed here. Atoms count as bonded within 1.22 times the sum of their covalent radii plus 0.1 Å, and hollows of different stacking aren't told apart.", "search": "The learned potential PET-MAD began 32 scans, and refined the lowest, which it also tried at 24 other places. Another learned potential climbed from 32 copies of the lowest tops. DFT tried 2 of the lowest paths, and a lower one may exist. Moves between sites and conformers are taken to be faster than the step. One calculator jumped between all these structures, which is the likely cause of any warning on its trajectory's energy.", "known_errors": ["Against 15 barriers of small molecules on Ru, Rh, Ir and NiAl, derived from measurements (three are those of functionals that match molecular beams, one of them RPBE), the mean absolute error was 0.41 eV (46% of the mean size) in rev-vdW-DF2, 0.50 (55%) in r²SCAN+rVV10, 0.35 (39%) in optB88-vdW and 0.16 (18%) in RPBE. On average rev-vdW-DF2 put the 7 from the gas 0.56 eV (77%) too low, the 5 splittings on the surface 0.29 eV (31%) too low and the 3 recombinations 0.28 eV (22%) too high. In rev-vdW-DF2, 29 differences between them of over 0.2 eV (0.87 on average) were 58% off, and 86% had the right sign. So rev-vdW-DF2 missed our pass mark (0.2 eV and 25%, with differences under 50% off and 85% right in sign). RPBE met it. Trends between faces are barely tested. No measured case had a halogen, a precursor or a large ligand, or was on Mo or a silicide.", "In all 26 whole reactions that were checked against tabulated enthalpies (of metal halides, carbonyls and RuO₄), all four methods put the way from the gaseous precursor to the film too far uphill, by a mean 1.6 to 1.9 eV a molecule (47% to 57% of the mean size). Their spread doesn't show this error, and how it's shared among the steps is unknown.", "A random 162 steps were searched again on PET-MAD alone, about three times as hard and from another seed. In rev-vdW-DF2 its top was over 0.1 eV lower (about 14% of a typical barrier) in 24, and that much higher in 11. Only 10 of the lower ones were converged saddles that lead to the products, and those were at most 0.5 eV lower.", "As a test of the program alone, VASP made r²SCAN+rVV10 single points on the same structures for 1099 steps of smaller fragments without spin. Its barriers differed from our DFT code's by a mean 0.004 eV (0.6% of their mean size), and by at most 0.03."], "outcome": "The top is a saddle that was converged on DFT's forces, with a negative curvature along its mode. DFT relaxations from its two sides gave the structures before and after it. Those could stop at 0.05 eV/Å, so either may be a shelf and no true minimum. The Ru–O distance is already 2.42 Å in the minimum before this saddle, which is past what counts as a bond. ", "top_above_the_reactants_eV": {"r²SCAN+rVV10": 0.31, "optB88-vdW": 0.23, "RPBE": 0.2}, "reaction_energy_eV": {"rev-vdW-DF2": -0.15, "r²SCAN+rVV10": -0.08, "optB88-vdW": -0.12, "RPBE": -0.18, "range": "0.10 eV, 75% of their mean size (0.07 eV without RPBE)", "signs": "agree"}, "rates": {"about": "By transition-state theory, at kT/h over the highest in free energy of the top and the two sides, with no tunnelling, diffusion or count of equivalent paths. Where two fragments meet, a constant is per site, and is to be multiplied by both coverages. The adsorbate's atoms vibrate harmonically on a rigid slab, with imaginary modes and those under 50 cm⁻¹ raised to that, which understates the entropy of what is loosely bound.", "°C": [200, 300, 400], "forward": {"rev-vdW-DF2_zero_point_change_to_the_top_eV": -0.02, "rev-vdW-DF2_prefactor_over_the_top_at_300_°C_per_s": "5.1e+12", "log10_rate_constant_per_s": {"rev-vdW-DF2": [10.6, 11.0, 11.3], "r²SCAN+rVV10": [9.6, 10.2, 10.6], "optB88-vdW": [10.5, 10.9, 11.2], "RPBE": [10.8, 11.2, 11.4], "range": [1.2, 1.0, 0.8], "range_without_RPBE": [1.0, 0.8, 0.7]}}, "backward": {"rev-vdW-DF2_zero_point_change_to_the_top_eV": -0.02, "rev-vdW-DF2_prefactor_over_the_top_at_300_°C_per_s": "3.2e+12", "log10_rate_constant_per_s": {"rev-vdW-DF2": [8.7, 9.4, 9.9], "r²SCAN+rVV10": [8.5, 9.2, 9.7], "optB88-vdW": [9.0, 9.6, 10.1], "RPBE": [8.6, 9.3, 9.8], "range": [0.5, 0.4, 0.4], "range_without_RPBE": [0.5, 0.4, 0.4]}}}, "in_rev-vdW-DF2": {"apart": {"Ru(hfac)*": "Ru to 3 Ru; C to 1 Ru (×3); O to 1 Ru", "Ru*": "Ru to 3 Ru", "hfac*": "O to 2 Ru (×2); C to 1 Ru (×2); C to 2 Ru"}, "along_the_path": {"before": {"eV_against_the_top_on_the_structures_mesh": -0.04, "parting_Ru1–O7_Å": 2.42, "bonded": "Ru to 3 Ru; O to 2 Ru; C to 1 Ru (×3); O to 1 Ru"}, "top": {"eV_against_the_top_on_the_structures_mesh": 0.0, "parting_Ru1–O7_Å": 2.83, "bonded": "Ru to 3 Ru; O to 2 Ru; C to 1 Ru (×3); O to 1 Ru"}, "after": {"eV_against_the_top_on_the_structures_mesh": -0.03, "parting_Ru1–O7_Å": 3.11, "bonded": "Ru to 3 Ru; O to 2 Ru (×2); C to 1 Ru (×3)"}}, "at_the_top": {"bonds_to_the_slab_Å": {"Ru1–Ru(s)": [2.35, 2.35, 2.46], "O2–Ru(s)": [2.19, 2.21], "C3–Ru(s)": [2.13], "C4–Ru(s)": [2.43], "C6–Ru(s)": [2.15], "O7–Ru(s)": [2.12]}, "own_bonds_Å": {"O2–C3": 1.39, "C3–C4": 1.46, "C4–C6": 1.45, "C6–O7": 1.38, "C6–C8": 1.52, "C8–F9": 1.35, "C8–F10": 1.38, "C8–F11": 1.36, "C3–C12": 1.53, "C12–F13": 1.36, "C12–F14": 1.36, "C12–F15": 1.35}, "bader_charge_e": -1.34, "bader_charges_e": {"Ru1": 0.08, "O2": -0.97, "C3": 0.45, "C4": -0.12, "C6": 0.47, "O7": -0.99, "C8": 1.71, "F9": -0.64, "F10": -0.65, "F11": -0.61, "C12": 1.73, "F13": -0.64, "F14": -0.64, "F15": -0.61}, "work_function_eV": {"clean": 5.29, "with_it": 5.26}, "d_band_centre_of_the_bonded_atoms_when_clean_eV": -1.46, "largest_move_of_a_slab_atom_Å": 0.19, "wavenumbers_cm-1": "21i 52 54 56 61 85 95 111 114 153 186 212 223 229 257 297 327 345 365 388 431 447 489 511 543 556 606 633 679 730 753 776 879 962 971 1027 1051 1078 1087 1161 1167 1206 1233 1386 3066", "structure_Å": "Ru1 0.00 0.00 1.73; O2 3.71 -4.22 1.77; C3 4.84 -3.45 2.01; C4 4.74 -1.99 2.11; H5 5.61 -1.53 2.58; C6 3.57 -1.14 2.09; O7 2.29 -1.64 1.95; C8 3.62 0.01 3.09; F9 4.83 0.59 3.18; F10 2.71 1.00 2.80; F11 3.29 -0.43 4.33; C12 5.75 -4.08 3.06; F13 6.90 -3.38 3.24; F14 6.11 -5.36 2.73; F15 5.13 -4.16 4.26; Ru(s) -1.39 -0.91 0.06; Ru(s) 1.58 -0.94 0.08; Ru(s) 0.08 1.66 0.06; Ru(s) 4.13 -5.51 0.05; Ru(s) 2.74 -3.26 0.03; Ru(s) 5.54 -3.19 0.01; Ru(s) 4.19 -0.81 0.06"}}, "notes": ["Whatever has over nine atoms other than H is in a wider cell than the rest. Each energy is taken against its own cell's clean slab."], "run_times": ["a search for a fragment's poses with the learned potential PET-MAD (115 atoms): 988 s on 16 vCPUs (AMD EPYC).", "a search for a step's saddles with the learned potential PET-MAD (115 atoms): 1,975 s on 16 vCPUs (AMD EPYC).", "rev-vdW-DF2 search for a saddle and its ends in our DFT code, with the learned potential PET-MAD choosing the steps, 2 runs (115 atoms): 347 to 3,517 s each on 16 vCPUs (AMD EPYC, Intel Xeon).", "rev-vdW-DF2 relaxation of a slab in our DFT code (100 atoms): 82 s on 16 vCPUs (AMD EPYC).", "rev-vdW-DF2 single point on a slab in our DFT code, with a search for lower electronic states, 3 runs (100 to 115 atoms): 47 to 1,738 s each on 16 vCPUs (AMD EPYC, Intel Xeon).", "r²SCAN+rVV10 single point on a slab in our DFT code, with a search for lower electronic states, 2 runs (100 to 115 atoms): 266 to 459 s each on 16 vCPUs (AMD EPYC).", "optB88-vdW single point on a slab in our DFT code, with a search for lower electronic states, 2 runs (100 to 115 atoms): 78 to 384 s each on 16 vCPUs (AMD EPYC, Intel Xeon).", "RPBE single point on a slab in our DFT code, with a search for lower electronic states, 2 runs (100 to 115 atoms): 54 to 301 s each on 16 vCPUs (AMD EPYC, Intel Xeon).", "searches for saddles and their ends with a learned potential, and not DFT (115 atoms): 27 s on one shared H100.", "rev-vdW-DF2 force constants of an adsorbate by finite differences in our DFT code, 3 runs (115 atoms): 1,382 to 2,123 s each on 16 vCPUs (Intel Xeon)."]}